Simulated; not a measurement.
{"formula": "Ba8Bi10O27", "space_group": "R-3", "property": "surface energy and work function", "of": {"face": "(0 1 -1 2)", "terminations": ["O, with O at 0.20 Å and BaBi at 0.31 Å beneath it as cut", "2 O, with BaBi at 0.14 Å beneath it as cut"]}, "method": {"name": "r²SCAN on a slab", "program": "dft", "known_error": "In our r²SCAN tests, work functions were 0.2 eV too low on average and up to 0.7 (37 faces of 16 crystals), and five elements' mean surface energies within 21% of measurement; compounds' are untested."}, "notes": ["The surface stress is rough: in our test on one face of a metal, it went from 0.8 to 1.9 N/m with the mesh and the thickness.", "The slab's two sides differ, so its energy and stress are their means, and any pair of numbers is in the order of the terminations.", "The slab is bare and stoichiometric. A learned potential (PET-OMat) chose its cut and starting positions, from which r²SCAN relaxed it, with its middle held. A reconstruction may have been missed, and no other thickness was tried.", "The values leave out spin–orbit coupling."], "caution": "Some of these results are doubtful; see the notes after them.", "values": {"mean_surface_energy_J_per_m2": null, "work_function_eV": [3.97, 3.81], "mean_tensile_surface_stress_averaged_over_directions_N_per_m": 0.7, "outer_atoms_move_out_from_slab_middle_A": [{"O": -0.42}, {"O": {"least": -0.4, "greatest": -0.01}}]}, "structure": {"cell": {"a": 10.747, "c": 22.488}, "sites": [["Ba", "6c", 0, 0, 0.1622], ["Ba", "18f", 0.0035, 0.341, 0.6074], ["Bi", "3a", 0, 0, 0], ["Bi", "3b", 0, 0, 0.5], ["Bi", "6c", 0, 0, 0.3418], ["Bi", "18f", 0.0006, 0.3311, 0.4443], ["O", "9d", 0.5, 0, 0.5], ["O", "18f", 0.0126, 0.8136, 0.2928], ["O", "18f", 0.0178, 0.1701, 0.0565], ["O", "18f", 0.0266, 0.5043, 0.8423], ["O", "18f", 0.0444, 0.8784, 0.5863]], "relaxed_in": "r²SCAN", "starting_structure": "a calculated one from the Alexandria database", "slab": {"atoms": 90, "thickness_A": 14.3, "surface_cell": {"a": 9.73, "b": 10.75, "gamma": 90.0}}}, "ground_state": {"method": "r²SCAN", "program": "dft", "energy_above_hull_meV_per_atom": 78, "magnetic_order": "none"}, "notes_on_the_results": {"notes": ["Relaxed in a learned potential, the crystal would itself distort in this face's cell. That may have lowered the surface energy by up to 0.14 J/m², so it isn't given as a value. The slab's free planes may have distorted too, so its other values are less sure.", "Relaxing forms new Bi–O bonds of 2.09 Å in place of severed ones.", "It moves Bi atoms by up to 1.3 Å, so the values are of a face that has rearranged, and may no longer end as it was cut.", "The atoms of so soft a crystal can stay where the learned potential left them, with forces under the limit, so the outer atoms' moves are unsure.", "The cut breaks 15.3 Ba–O (2.75 to 3.23 Å) and 7.6 Bi–O (2.16 to 2.35 Å) bonds per nm², besides 3.8 Ba–O (3.60 Å) contacts, for the two new faces together.", "The remaining notes are on the crystal's structure and ground state.", "The ground state's bands, in r²SCAN, touch or overlap only slightly, and that functional can close a real gap."]}, "run_times": {"this_property": ["The learned potential PET-OMat, first guess at the structure, which DFT may not use (45 atoms): 15 s on 4 vCPUs (AMD EPYC).", "The learned potential PET-OMat, screening and relaxations of candidate slabs, 4 runs: from 2.4 min (at most 112 atoms, 1 face) to 16 min (at most 200 atoms, 10 faces) on 16 vCPUs (Intel Xeon), summing to 27 min.", "r²SCAN relaxation in a fixed cell, 6 runs (90 atoms, 16 k-points, cell with vacuum): from 90 s (8 steps) to 7.1 min (17 steps) on 16 vCPUs (AMD EPYC), summing to 23 min.", "r²SCAN single point, 9 runs: from 70 s to 6.6 min (both of those: 90 atoms, 36 k-points, cell with vacuum) on 16 vCPUs, summing to 33 min.", "Together these used 22 vCPU-hours.", "These runs were for 6 cuts of its faces together."]}}